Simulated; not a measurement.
{"formula": "LaCd", "space_group": "Pm-3m", "property": "relaxed structure and formation energy", "method": {"name": "r²SCAN", "program": "dft", "known_error": "On alloys and other crystals with few anions or none in our tests, it missed measured formation enthalpies by 0.05 eV per atom and volumes by 1.5% on average. Its competing phases and elements may have used one too. Put on one zero, their energies agreed within 0.13 meV per atom in nine of ten, but about one magnetic run in fifty ended in another state."}, "notes": ["A learned potential took the relaxation's first steps, and DFT finished it. No distortion of lower symmetry was looked for, except any that an order of spins or orbitals brings, so the crystal may be unstable against one.", "The hull is built from a list of measured and predicted phases of these elements, in the same method. Most of those were relaxed by a learned potential and then loosely by DFT, which in a few left the potential's cell as it was.", "The states at the Fermi level are averaged over about 0.1 eV.", "The formation energy is relative to double hcp La and hcp Cd."], "caution": "Some of these results are doubtful; see the notes after them.", "values": {"formation_energy_eV_per_atom": -0.374, "energy_above_hull_meV_per_atom": 0, "cohesive_energy_eV_per_atom": 2.87, "band_gap_eV": 0.0, "states_at_fermi_level_per_eV_per_atom": 0.99, "unenhanced_sommerfeld_coefficient_mJ_per_K2_per_mol_of_atoms": 2.32, "density_g_per_cm3": 6.88, "volume_Å3_per_atom": 30.35, "magnetic_order": "ferromagnetic", "kind_of_order_is_decided_in_this_method": true, "net_moment_μB_per_formula_unit": 0.45, "dimensions_of_bonding": 3, "is_polar": false, "nearest_neighbours_Å": {"La–Cd": 3.4}, "neighbours": {"La": "8 Cd at 3.40 Å and 6 La at 3.93 Å", "Cd": "8 La at 3.40 Å [cube]"}, "shortest_distances_of_other_pairs_Å": {"Cd–Cd": 3.93}, "lowest_mixture_of_other_formulas": [{"formula": "La2Cd", "space_group": "Pnma", "share_of_atoms": 0.5, "formation_energy_eV_per_atom": -0.265, "structure_is_from": "our own calculations"}, {"formula": "LaCd2", "space_group": "P6/mmm", "share_of_atoms": 0.5, "formation_energy_eV_per_atom": -0.417, "structure_is_from": "the Materials Project"}], "energy_above_that_mixture_meV_per_atom": -33}, "measured": ["Measured at an unlisted temperature: a = 3.910 Å (Buschow, Journal of Chemical Physics 61, 4666, 1974; COD 1524142). The relaxed volume is 1.5% larger.", "The measured melting point is 1219 K (assessed by the Alloy Phase Diagram Program).", "Measured: volume 29.89 Å³/atom (diffraction).", "Measured: volume 29.66 Å³/atom (diffraction)."], "structure": {"cell": {"a": 3.93}, "sites": [["La", "1a", 0, 0, 0], ["Cd", "1b", 0.5, 0.5, 0.5]], "relaxed_in": "r²SCAN", "before_relaxation": {"source": "a measured one from the Crystallography Open Database", "space_group": "Pm-3m", "cell": {"a": 3.91}, "sites": [["La", "1a", 0, 0, 0], ["Cd", "1b", 0.5, 0.5, 0.5]]}}, "notes_on_the_results": {"notes": ["No other structure of this formula was found to lie lower.", "The relaxed crystal is itself among the listed phases, one from the Materials Project, and the Materials Project or the COD lists a sample in its space group.", "DFT often gives a metal weak moments that the real one lacks, so this one's may not be real."]}, "run_times": {"relaxation_and_ground_state": ["r²SCAN single point, 6 runs: from 4 s (2 atoms, 1,458 k-points, spin-polarised, light settings) to 7 s (2 atoms, 1,372 k-points, light settings) on 4 vCPUs, summing to 31 s.", "r²SCAN single point, 3 runs (spin-polarised, light settings): from 8 s (4 atoms, 864 k-points) to 37 s (8 atoms, 432 k-points) on 16 vCPUs (Intel Xeon), summing to 68 s.", "r²SCAN relaxation, 2 runs (2 atoms, 4 steps): 3 s (3,456 k-points) and 3 s (1,458 k-points, spin-polarised) on one H100 GPU.", "r²SCAN relaxation (2 atoms, 3,456 k-points, spin-polarised, 4 steps): 11 s on 4 vCPUs (Intel Xeon 6975P-C).", "r²SCAN single point with band energies (2 atoms, 3,456 k-points, bands at 140 k-points, spin-polarised): 7 s on 4 vCPUs (AMD EPYC 9R45).", "Together these used 21 vCPU-minutes and 6 s of an H100."]}}